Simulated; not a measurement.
{"formula": "Ba2RuO2Se2", "space_group": "C2/m", "property": "magnetic ordering temperature, exchange couplings and magnons", "method": {"name": "r²SCAN fit to collinear orders' energies, with a classical Monte Carlo", "program": "The DFT code and UppASD 6.0.2", "known_error": "On insulators in our tests, it came within a quarter of the measured ordering temperature for 8 of 17, and was mostly too high."}, "notes": ["The couplings are from the energies of collinear orders, with the relaxed crystal held. 16 runs were made, in cells of up to 28 atoms. The k-meshes have 18 to 48 points.", "The Curie–Weiss temperature is much rougher than an ordering temperature, and can have the wrong sign where couplings compete.", "With the same couplings, quantum spins S would have mean-field and Curie–Weiss temperatures (S + 1)/S times as large as these classical ones.", "The remaining notes are on the crystal's structure and ground state.", "r²SCAN can choose the wrong magnetic order, or give one to a crystal that really has none."], "caution": "Some of these results are doubtful; see the notes after them.", "values": {"neel_temperature_K": null}, "structure": {"cell": {"a": 12.358, "b": 4.033, "c": 7.229, "beta": 120.27}, "sites": [["Ba", "4i", 0.19, 0, 0.727], ["Ru", "2a", 0, 0, 0], ["O", "4i", 0.1737, 0, 0.0769], ["Se", "4i", 0.46, 0, 0.7372]], "relaxed_in": "r²SCAN", "starting_structure": "a calculated one from the Alexandria database"}, "ground_state": {"method": "r²SCAN", "program": "dft", "energy_above_hull_meV_per_atom": 57, "magnetic_order": "antiferromagnetic"}, "notes_on_the_results": {"notes": ["The fit is too poor for any of the figures below to be given as a value. Such a misfit comes from couplings of more than two spins, from orbitals that are filled differently in different orders, or from longer couplings than could be fitted.", "They are fitted to E = −Σ J e·e over pairs of unit vectors, so a positive J favours parallel spins. There are 5 couplings, out to 8.1 Å, which take in those of longer bonds. Of the couplings, 4 are too small to tell from none, and taken as none. The fit misses the energies by 0.40 meV per spin, where those energies span 3.6 meV per spin. The spins are Ru 2.0 μB, by the orders' net moments.", "The chief couplings in meV, each with the first atom's number of such neighbours and how their spins lie: Ru–Ru −1.49 (2 at 4.03 Å, opposed).", "All of one atom's couplings add up to: Ru +2.97 meV. In such a sum each counts as positive where it favours this order. In the model, parallel spins lie 3.0 meV per spin above this order, with the structure held.", "In the model this order is stable against every small turn, so no spiral, canting or other order lies lower.", "In a classical Monte Carlo (UppASD) it orders at 0.39 K, against 12 K in mean field. Its couplings of over a twentieth of the strongest join the spins only into chains. The Monte Carlo's figure then rests on what little holds the order together, and on the shape of the sample that was simulated, so it isn't given as a value. Whether and where the real crystal orders would also depend on quantum fluctuations and on the anisotropy, which is left out. The Curie–Weiss temperature is −12 K for these classical spins.", "Magnons, by UppASD's linear spin-wave theory without anisotropy: their band is 3.0 meV wide, and long waves travel at 1.8 km/s in the fastest direction. The long waves' speed in the slowest direction couldn't be settled.", "The remaining notes are on the crystal's structure and ground state.", "Without a U, the gap in r²SCAN of a compound with moments on an open d shell can be several times too narrow.", "The ground state leaves out spin–orbit coupling, which is strong on Ru, and can change or remove the moments, and with them the order and any gap."]}, "run_times": {"this_property": ["r²SCAN single point, 10 runs (spin-polarised): from 8 s (14 atoms, 36 k-points) to 17 s (14 atoms, 48 k-points) on 16 vCPUs (AMD EPYC), summing to 2.2 min.", "r²SCAN single point, 6 runs (14 atoms, 36 k-points, spin-polarised): 14 to 18 s each on 4 vCPUs (AMD EPYC), summing to 94 s.", "UppASD, classical Heisenberg Monte Carlo temperature scan with the model's ground state and spin waves (2 spins and 2 couplings per cell, supercells of some thousands of spins): 17 s on 16 vCPUs (Intel Xeon).", "Together these used 46 vCPU-minutes."]}}